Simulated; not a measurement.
{"formula": "LiTl2SbS4", "space_group": "I-4", "property": "spin–orbit splittings at the band edges", "method": {"name": "r²SCAN with spin–orbit coupling", "program": "dft", "known_error": "In our tests on 11 semiconductors with no atom heavier than tellurium, r²SCAN's split-off energies were typically 5% under the measured ones (in Carrier and Wei, arXiv:cond-mat/0403409), while its gaps are usually too narrow, and its spin splittings have had only one test against measurement (Sakano et al., arXiv:1205.3005)."}, "notes": ["The bands, and so the gap, were made self-consistent with spin–orbit coupling, with no atom moved.", "Coordinates of k are in the reciprocal axes of the conventional cell.", "The remaining notes are on the crystal's structure and ground state.", "The gap in r²SCAN+rVV10 is typically 20 to 30% too narrow, by our tests."], "values": {"r²SCAN_gap_without_the_coupling_eV": 1.95, "r²SCAN_gap_with_the_coupling_eV": 1.88, "valence_top_at": "near k = (0, 0, 0.73)", "conduction_bottom_at": "zone-boundary point k = (0.5, 0.5, 0.5)", "valence_spin_splitting_meV": 0, "conduction_spin_splitting_meV": 58}, "structure": {"cell": {"a": 7.291, "c": 7.956}, "sites": [["Li", "2a", 0, 0, 0], ["Tl", "2b", 0, 0, 0.5], ["Tl", "2c", 0, 0.5, 0.25], ["Sb", "2d", 0, 0.5, 0.75], ["S", "8g", 0.1539, 0.2734, 0.9053]], "relaxed_in": "r²SCAN+rVV10", "starting_structure": "a calculated one from the Alexandria database"}, "ground_state": {"method": "r²SCAN+rVV10", "program": "dft", "energy_above_hull_meV_per_atom": 34, "magnetic_order": "none"}, "notes_on_the_results": {"notes": ["Without the coupling, neither edge is a threefold level that lies clear of the other bands, so no split-off energy is given.", "Spins at the valence edge: the band's two branches lie within 1 meV of each other. The edge is a valley away from the k-points at which time reversal makes them meet, so it has no linear coefficient.", "Spins at the conduction edge: the band's two branches lie 58 meV apart, with their spins along [0 0 1]. The edge is a valley away from the k-points at which time reversal makes them meet, so it has no linear coefficient. Of such points the band comes nearest to the edge at the zone-boundary point k = (0, 0, 1), 202 meV higher, near which its branches part by 2αk, with α of 0.28 eV Å across [0 0 1] and next to nothing along it."]}, "run_times": {"this_property": ["r²SCAN single point, 2 runs (8 atoms): 12 s (192 k-points) and 13 s (4×4×4 k-mesh) on 4 vCPUs (Intel Xeon).", "r²SCAN single point with band energies, 2 runs (8 atoms, 4×4×4 k-mesh): 14 s (bands at 11 k-points) and 18 s (bands at 44 k-points) on 4 vCPUs (Intel Xeon).", "r²SCAN+SOC single point with band energies (8 atoms, 4×4×4 k-mesh, with a search for the band edges over many further k-points): 18 s on 16 vCPUs (Intel Xeon).", "Together these used 8.6 vCPU-minutes."]}}